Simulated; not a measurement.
{"formula": "KH2PO4", "space_group": "Fdd2", "property": "band gap under pressure", "method": {"name": "r²SCAN, from cells of slightly less and more volume with the shape and atoms relaxed, at 0 K", "program": "dft", "known_error": "In our tests of r²SCAN on nine mostly stiff crystals without moments, the gap's dE/d ln V was on average 1.0 eV from the measured one and its dE/dP 7 meV per GPa, though a soft crystal's error per GPa can be many times that."}, "notes": ["The remaining notes are on the crystal's structure and ground state.", "The gap in r²SCAN is typically 20 to 30% too narrow, by our tests."], "structure": {"cell": {"a": 10.597, "b": 10.522, "c": 6.948}, "sites": [["K", "8a", 0, 0, 0], ["H", "16b", 0.0351, 0.184, 0.6171], ["P", "8a", 0, 0, 0.4805], ["O", "16b", 0.034, 0.3851, 0.1184], ["O", "16b", 0.1161, 0.0343, 0.3652]], "relaxed_in": "r²SCAN", "starting_structure": "a measured one from the Crystallography Open Database"}, "values": {"gap_slope_with_pressure_meV_per_GPa": 153, "gap_slope_with_log_volume_eV": -4.4, "least_direct_gap_slope_with_log_volume_eV": -4.54, "hydrostatic_bulk_modulus_GPa": 28.8}, "measured": ["Measured on KH2PO4 (tetragonal, I-42d): bulk modulus 27 GPa (298 K, Reuss value from single-crystal elastic constants)."], "ground_state": {"method": "r²SCAN", "program": "dft", "energy_above_hull_meV_per_atom": 0, "band_gap_eV": 6.27, "magnetic_order": "none"}, "notes_on_the_results": {"notes": ["With 2% less and more volume (steps of 0.02 in ln V), and the shape and atoms relaxed, the pressure changes by +0.61 and −0.54 GPa, which is a bulk modulus of 28.8 GPa. Each 1% of volume changes a by 0.35%, b by 0.33% and c by 0.33%.", "The r²SCAN gap changes by +89 meV when squeezed and by −88 meV when stretched, so dE/d ln V is −4.40 eV and dE/dP is 153.1 meV per GPa.", "The least direct gap changes by +92 meV when squeezed and by −90 meV when stretched, so its dE/d ln V is −4.54 eV and its dE/dP is 157.9 meV per GPa."]}, "run_times": {"this_property": ["r²SCAN relaxation in a fixed cell, 8 runs (16 atoms, 6×6×6 k-mesh): from 10 s (2 steps) to 22 s (6 steps) on 16 vCPUs (AMD EPYC), summing to 2.1 min.", "r²SCAN single point with band energies, 3 runs (16 atoms, 45 k-points, bands at 49 k-points): 16 to 25 s each on 4 vCPUs (AMD EPYC), summing to 64 s.", "Together these used 37 vCPU-minutes."]}}